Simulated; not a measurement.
{"formula": "La3In2", "space_group": "P4/mbm", "property": "magnetic ground state among collinear orders", "method": {"name": "r²SCAN", "program": "dft", "known_error": "On metals with no moment on V to Ni or in an f shell in our tests, it told rightly whether a magnet has a net moment or is an antiferromagnet in 4 of 7, gave moments to 7 of 18 that have no magnetic order, and made weak magnets' moments several times too large. Its competing phases and elements may have used any of our builds. Put on one zero, their energies agreed within 0.13 meV per atom in nine of ten, but about one magnetic run in fifty ended in another state."}, "notes": ["The moments are spins alone, and a site's is that within a sphere whose radius is about 0.4 of its atom's shortest bond.", "A label such as La2 counts that element's sites, in the structure's order."], "caution": "Some of these results are doubtful; see the notes after them.", "values": {"magnetic_order": "antiferromagnetic", "kind_of_order_is_decided_in_this_method": false, "net_moment_μB_per_formula_unit": 0.0, "site_moments_μB": {"La2": [0.09, -0.09]}, "list_of_orders": [{"order": "the ground state's order", "energy_meV_per_magnetic_atom": -6.6}, {"order": "parallel spins", "energy_meV_per_magnetic_atom": 0}, {"order": "no moments", "energy_meV_per_magnetic_atom": 0.9}]}, "structure": {"cell": {"a": 8.454, "c": 4.797}, "sites": [["La", "2a", 0, 0, 0], ["La", "4h", 0.1724, 0.6724, 0.5], ["In", "4g", 0.3783, 0.8783, 0]], "relaxed_in": "r²SCAN", "starting_structure": "a calculated one from the Alexandria database"}, "ground_state": {"method": "r²SCAN", "program": "dft", "energy_above_hull_meV_per_atom": 45}, "notes_on_the_results": {"notes": ["By their coarse meshes of k-points, the list's energies can be several meV off.", "Another structure of this formula, one from Alexandria in space group Immm, lies 27 meV per atom below the crystal.", "The magnetic order is undecided, since the lowest states are too close to rank with confidence. One of them has a net moment of 0.5 μB per formula unit, and the values are for another. Spins are opposed in all of the La2–La2 pairs at 4.12 Å and in half at 4.43 Å. The spins form alternating (100) layers, 1.3 to 2.9 Å apart. Only some starts reach its moments, and DFT often gives such a metal moments that the real one lacks, so this one's may not be real.", "This is the lowest state found from seven collinear starts. The list's distances and energies, per magnetic atom, are from rougher runs with fewer k-points, on the structure relaxed from parallel spins. With the two compared states relaxed and with the full k-points, this state lies 2.8 meV per magnetic atom below parallel spins. The atoms that count as magnetic here are 2/3 of the La.", "In its magnetic order, a distortion shifts atoms by up to 0.03 Å, which is averaged out in the structure that is given."]}}